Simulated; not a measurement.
{"formula": "Tl2Au2PuSe4", "space_group": "C2/m", "property": "Mössbauer parameters", "of": {"nucleus": "197Au"}, "method": {"name": "r²SCAN+rVV10", "program": "dft", "known_error": "Those of linear gold(I) were 11 to 38% too small, and those of square-planar gold(III) up to 1.9 mm/s off, most of all where the measured one is near zero. These runs use the DFT code's usual PAW data, as the ground state did."}, "notes": ["The hyperfine field rests on the calculated magnetic order, leaves out its orbital and dipolar parts, which can be as large, and isn't given as a value. It has hardly been tested at this nucleus, and may be several times off.", "Spin–orbit coupling is left out, which can move the gradients at and beside Tl, Au and Pu. In our tests it moved some heavy elements' by next to nothing, and Bi's in Bi₂Se₃ by over half.", "The gradients are those of the magnetic state, whose order, uneven filling of the orbitals or slight distortion can give a site a gradient or an asymmetry that the structure's symmetry forbids.", "The remaining notes are on the crystal's structure and ground state.", "A partly filled 5f shell has several states in r²SCAN, and a calculation can end in one that is up to 0.1 eV per atom above the lowest, with another gap and another ranking of the magnetic orders.", "r²SCAN puts the filled 5f levels of plutonium too high and the empty ones too low, so the real gap may be much wider than r²SCAN's.", "With spin–orbit coupling a gap in r²SCAN+rVV10 is usually too narrow, so it needn't be nearer the real one than the gap without.", "r²SCAN+rVV10 can choose the wrong magnetic order, or give one to a crystal that really has none."], "caution": "The crystal's structure or ground state is in some doubt; see the notes after the results.", "structure": {"cell": {"a": 14.771, "b": 4.149, "c": 7.991, "beta": 109.57}, "sites": [["Tl", "4i", 0.135, 0, 0.5805], ["Au", "4i", 0.3239, 0, 0.0133], ["Pu", "2a", 0, 0, 0], ["Se", "4i", 0.1986, 0, 0.2126], ["Se", "4i", 0.4933, 0, 0.2442]], "relaxed_in": "r²SCAN+rVV10", "starting_structure": "a calculated one from the Alexandria database"}, "values": {"sites": {"Au": {"isomer_shift_mm_per_s": null, "quadrupole_splitting_mm_per_s": 0.76, "Vzz_1e21_V_per_m2": 6.65, "asymmetry": 0.68, "Vzz_axis": "towards a neighbouring Se", "contact_hyperfine_field_T": null}}}, "ground_state": {"method": "r²SCAN+rVV10", "program": "dft", "energy_above_hull_meV_per_atom": 67, "magnetic_order": "antiferromagnetic"}, "notes_on_the_results": {"notes": ["The parameters are for atoms at rest. Velocities are for the γ ray of 77.3 keV. The splitting has the sign of eQVzz, for the ground level's tabulated quadrupole moment Q of +547 mb (Stone, IAEA, INDC(NDS)-0833, 2021).", "At Au the isomer shift comes out as −1.32 mm/s.", "At Au the calculation gives a contact hyperfine field of size 4.7 T.", "By Löwdin's projections in the DFT code, Au's d orbitals hold 9.70 electrons, and dxy + dx²−y² − (dxz + dyz)/2 − dz² is −0.02, with z along the axis of Vzz. These counts move charge from anions to cations, so they compare only between sites with like neighbours, and to about 0.03 electron. A positive imbalance makes Vzz more positive, but uneven p orbitals, which aren't counted, often outweigh it.", "The isomer shift is against a source in Pt, from the density at the nucleus by a straight line that is fitted to the measured shifts of 12 sites. It misses those by nearly a fifth of their range, so the shift isn't given as a value.", "The remaining notes are on the crystal's structure and ground state.", "The ground state's moments on plutonium are the spins alone, without the orbital moments that spin–orbit coupling brings. The real moments on plutonium, and their order, may be quite different, or they may vanish."]}, "run_times": {"this_property": ["r²SCAN+rVV10 single point with electric field gradients (18 atoms, 100 k-points, spin-polarised): 54 s on 16 vCPUs (Intel Xeon).", "r²SCAN+rVV10 single point (18 atoms, 100 k-points, spin-polarised): 2.1 min on 16 vCPUs (Intel Xeon).", "Together these used 48 vCPU-minutes."]}}